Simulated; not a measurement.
{"formula": "Ca2InSbO6", "space_group": "P2_1/c", "property": "dielectric response", "method": {"name": "r²SCAN perturbation theory, at 0 K", "program": "dft", "known_error": "In our tests against measurements, in r²SCAN, electronic permittivities of main-group and closed-shell compounds were typically 4% too high (65 crystals), and static ones under 20 were 4% off (85, mostly measured at room temperature)."}, "notes": ["The indices and the reflectance, at normal incidence, hold well below the gap and above the vibrations, and the polarisability is by Clausius and Mossotti's relation. A single permittivity is a mean over directions, and the single index and the reflectance follow from the mean electronic permittivity. The principal indices are listed lowest first, and the birefringence is their spread.", "Tensors have x along a and y in the plane of a and b, and a Born tensor is that of the atom at its site's listed position, with a row for each direction of the field. An element's sites are numbered in the structure's order.", "The listed frequencies are harmonic, at Γ and transverse, with each degenerate set given once. Stability away from Γ wasn't calculated.", "The values leave out spin–orbit coupling.", "The remaining notes are on the crystal's structure and ground state.", "The gap in r²SCAN is typically 20 to 30% too narrow, by our tests."], "values": {"static_permittivity": 15.9, "electronic_permittivity": 3.9, "ionic_permittivity": 12.0, "refractive_index": 1.97, "principal_refractive_indices": [1.967, 1.976, 1.981], "birefringence": 0.014, "reflectance_below_the_gap": 0.107, "electronic_polarisability_Å3_per_formula_unit": 14.6, "static_permittivity_tensor": [[13.8, 0, -0.5], [0, 13.4, 0], [-0.5, 0, 20.5]], "electronic_permittivity_tensor": [[3.9, 0, 0.01], [0, 3.92, 0], [0.01, 0, 3.87]], "born_charges_e": [{"site": "Ca", "mean": 2.42, "tensor": [[2.46, 0.1, 0.04], [0.18, 2.45, 0.01], [-0.01, 0.05, 2.35]]}, {"site": "In", "mean": 3.53, "tensor": [[3.49, 0.21, -0.32], [-0.18, 3.59, 0.03], [0.27, 0.13, 3.51]]}, {"site": "Sb", "mean": 4.7, "tensor": [[4.68, 0.29, 0.47], [-0.24, 4.74, 0], [-0.35, -0.16, 4.67]]}, {"site": "O1", "mean": -2.17, "tensor": [[-2.39, 0.5, -0.09], [0.55, -2.33, -0.01], [-0.05, -0.03, -1.8]]}, {"site": "O2", "mean": -2.18, "tensor": [[-2.2, -0.53, -0.12], [-0.5, -2.54, -0.21], [-0.06, -0.18, -1.8]]}, {"site": "O3", "mean": -2.18, "tensor": [[-1.96, 0.08, 0.1], [0.16, -1.74, 0.07], [0.16, 0.08, -2.84]]}], "infrared_active_frequencies_cm-1": [99, 109, 131, 140, 145, 163, 169, 196, 197, 207, 212, 213, 215, 244, 269, 278, 286, 312, 315, 336, 366, 367, 384, 398, 428, 431, 488, 611, 613, 617, 623, 636, 644], "permittivity_that_each_adds": [0.03, 1.83, 0.32, 0.66, 0.03, 1.26, 0.01, 0.95, 0.47, 0.95, 0.01, 0.87, 0.0, 0.64, 0.05, 0.05, 0.05, 0.17, 0.02, 0.97, 0.27, 0.04, 0.68, 0.84, 0.04, 0.0, 0.06, 0.05, 0.05, 0.23, 0.2, 0.02, 0.18], "other_optical_frequencies_cm-1": [154, 157, 159, 188, 192, 222, 225, 258, 262, 267, 311, 317, 372, 389, 435, 435, 441, 466, 516, 523, 524, 678, 709, 720], "highest_polar_longitudinal_frequency_cm-1": 726}, "structure": {"cell": {"a": 5.521, "b": 5.712, "c": 9.638, "beta": 124.82}, "sites": [["Ca", "4e", 0.2336, 0.0548, 0.7485], ["In", "2a", 0, 0, 0], ["Sb", "2d", 0.5, 0, 0.5], ["O", "4e", 0.1559, 0.1899, 0.4479], ["O", "4e", 0.2557, 0.7121, 0.4407], ["O", "4e", 0.3677, 0.0422, 0.2613]], "relaxed_in": "r²SCAN", "starting_structure": "a calculated one from the Open Quantum Materials Database"}, "ground_state": {"method": "r²SCAN", "program": "dft", "energy_above_hull_meV_per_atom": 0, "magnetic_order": "none"}, "notes_on_the_results": {"notes": ["Of the 12.0 that the ions add to the mean permittivity, 1.83 comes from the vibration at 109 cm⁻¹ (kinetic energy 35% O, 30% Sb and 29% In), 1.26 from that at 163 cm⁻¹ (53% Ca, 21% Sb and 18% O) and 0.97 from that at 336 cm⁻¹ (55% O and 37% Sb). The polar vibrations' mean frequency, weighted by what each adds and taken over inverse squares, is 179 cm⁻¹.", "The lowest optical vibration's kinetic energy is 34% Sb, 31% O, 21% In and 15% Ca, and the highest one's 100% O.", "The structure's symmetry forbids piezoelectricity."]}, "run_times": {"this_property": ["r²SCAN DFPT Γ-point phonons, permittivity and Born charges with their ground state (20 atoms, 36 k-points, further k-points of its own for the field's response): 73 s on 16 vCPUs (Intel Xeon)."]}}